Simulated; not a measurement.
{"formula": "BaAu2S2", "space_group": "I4_1/amd", "property": "infrared spectrum", "method": {"name": "r²SCAN+rVV10, from the harmonic vibrations at Γ and the Born charges, with the response to a field in r²SCAN", "program": "dft", "known_error": "In our tests of r²SCAN on 200 measured infrared and Raman lines of 41 crystals, half of the frequencies were within 1.6% and nine in ten within 7%, soft ones worst, but no intensity was compared with a measurement."}, "notes": ["The lines are at their harmonic, transverse frequencies. Stability away from Γ wasn't calculated. Intensities are areas, averaged over directions and for a mole of the formula as it's written. A relative one has the largest as 100, and is null where symmetry forbids the line. Brackets give the direction of the field that is absorbed. Only the main shares of the kinetic energy are given. A line with no motion named may still stretch bonds.", "The values leave out spin–orbit coupling.", "The remaining notes are on the crystal's structure and ground state.", "The gap in r²SCAN+rVV10 is typically 20 to 30% too narrow, by our tests."], "caution": "Some of these results are doubtful; see the notes after them.", "values": {"infrared_active_lines": 8, "strongest_line_cm-1": 339, "its_intensity_km_per_mol": 239, "total_intensity_km_per_mol": 725, "highest_polar_longitudinal_frequency_cm-1": 362, "lines": [{"frequency_cm-1": 28, "symmetry": "Eu (⊥ c)", "relative_intensity": 7, "raman_active": false, "kinetic_energy": "Au 70%, Ba 22%"}, {"frequency_cm-1": 41, "symmetry": "B2u", "relative_intensity": null, "raman_active": false, "kinetic_energy": "Au 96%"}, {"frequency_cm-1": 45, "symmetry": "Eg", "relative_intensity": null, "raman_active": true, "kinetic_energy": "Ba 81%, S 19%"}, {"frequency_cm-1": 50, "symmetry": "A1u", "relative_intensity": null, "raman_active": false, "kinetic_energy": "Au 100%"}, {"frequency_cm-1": 52, "symmetry": "B1u", "relative_intensity": null, "raman_active": false, "kinetic_energy": "Au 100%"}, {"frequency_cm-1": 54, "symmetry": "Eu (⊥ c)", "relative_intensity": 8, "raman_active": false, "kinetic_energy": "Au 81%"}, {"frequency_cm-1": 63, "symmetry": "Eu (⊥ c)", "relative_intensity": 17, "raman_active": false, "kinetic_energy": "Au 59%, Ba 38%"}, {"frequency_cm-1": 65, "symmetry": "A2u (∥ c)", "relative_intensity": 2, "raman_active": false, "kinetic_energy": "Au 68%, Ba 30%"}, {"frequency_cm-1": 85, "symmetry": "B2u", "relative_intensity": null, "raman_active": false, "kinetic_energy": "Au 85%, S 15%"}, {"frequency_cm-1": 97, "symmetry": "B1g", "relative_intensity": null, "raman_active": true, "kinetic_energy": "Ba 99%"}, {"frequency_cm-1": 101, "symmetry": "A2u (∥ c)", "relative_intensity": 37, "raman_active": false, "kinetic_energy": "Ba 47%, Au 46%"}, {"frequency_cm-1": 174, "symmetry": "Eg", "relative_intensity": null, "raman_active": true, "kinetic_energy": "S 81%, Ba 19%"}, {"frequency_cm-1": 212, "symmetry": "Eu (⊥ c)", "relative_intensity": 86, "raman_active": false, "kinetic_energy": "S 90%"}, {"frequency_cm-1": 310, "symmetry": "Eg", "relative_intensity": null, "raman_active": true, "kinetic_energy": "S 100%", "motion": "stretches Au–S"}, {"frequency_cm-1": 324, "symmetry": "Eu (⊥ c)", "relative_intensity": 46, "raman_active": false, "kinetic_energy": "S 78%, Au 22%", "motion": "stretches Au–S"}, {"frequency_cm-1": 339, "symmetry": "A2u (∥ c)", "relative_intensity": 100, "raman_active": false, "kinetic_energy": "S 80%, Au 20%", "motion": "stretches Au–S"}, {"frequency_cm-1": 344, "symmetry": "B2u", "relative_intensity": null, "raman_active": false, "kinetic_energy": "S 81%, Au 19%", "motion": "stretches Au–S"}, {"frequency_cm-1": 347, "symmetry": "A1g", "relative_intensity": null, "raman_active": true, "kinetic_energy": "S 100%", "motion": "stretches Au–S"}, {"frequency_cm-1": 355, "symmetry": "B1g", "relative_intensity": null, "raman_active": true, "kinetic_energy": "S 99%", "motion": "stretches Au–S"}]}, "structure": {"origin_choice": 2, "cell": {"a": 6.411, "c": 12.801}, "sites": [["Ba", "4a", 0, 0.75, 0.125], ["Au", "8d", 0, 0, 0.5], ["S", "8e", 0, 0.25, 0.1201]], "relaxed_in": "r²SCAN+rVV10", "starting_structure": "a measured one from the Crystallography Open Database"}, "ground_state": {"method": "r²SCAN+rVV10", "program": "dft", "energy_above_hull_meV_per_atom": 0, "magnetic_order": "none"}, "notes_on_the_results": {"notes": ["By symmetry, the optical modes are A1g + 2B1g + 3Eg, seen in Raman spectra alone; 3A2u + 5Eu, seen in infrared spectra alone; and A1u + B1u + 3B2u, seen in neither.", "The second strongest line, at 212 cm⁻¹, is 86% as strong as the strongest, so a small error could make them change places.", "The Born charges, as means over directions and each element's atoms, are 3.02 for Ba, 0.15 for Au and −1.66 for S."]}, "run_times": {"this_property": ["r²SCAN+rVV10 finite-difference Γ-point phonons with their ground state (10 atoms, 75 k-points): 33 s on 16 vCPUs (AMD EPYC).", "r²SCAN DFPT permittivity and Born charges with their ground state (10 atoms, 75 k-points, 75-point k-mesh for the density and further k-points of its own for the field's response): 20 s on 16 vCPUs (AMD EPYC).", "Together these used 14 vCPU-minutes."]}}